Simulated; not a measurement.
{"formula": "NH4NaS", "space_group": "R-3m", "property": "Bader charges", "method": {"name": "r²SCAN+rVV10, with Bader's analysis of the density", "program": "our DFT code", "known_error": "In our tests on over 100 crystals, our DFT code's and VASP's mean charges of an element differed by 0.01 e in the median, and by about 0.3 e at most, in perchlorates, where our DFT code's match a calculation with all the electrons."}, "notes": ["A Bader charge is not an oxidation state: in a salt it's usually smaller, and in an alloy it also counts how the atoms share the space.", "Our own script averages the atoms' charges, and gives any maximum of the density on a bond between two like atoms of a non-metal or metalloid to those atoms.", "The remaining notes are on the crystal's structure and ground state.", "The gap in r²SCAN+rVV10 is typically 20 to 30% too narrow, by our tests."], "values": {"mean_charges_e": {"Na": 0.85, "N": -1.25, "H": 0.46, "S": -1.44}, "mean_basin_volumes_Å3": {"Na": 11.0, "N": 16.9, "H": 2.7, "S": 42.7}}, "structure": {"cell": {"a": 4.876, "c": 25.056}, "sites": [["Na", "6c", 0, 0, 0.127], ["N", "6c", 0, 0, 0.3709], ["H", "6c", 0, 0, 0.3293], ["H", "18h", 0.1157, 0.8843, 0.3867], ["S", "6c", 0, 0, 0.2375]], "relaxed_in": "r²SCAN+rVV10", "starting_structure": "a calculated one from the Alexandria database"}, "ground_state": {"method": "r²SCAN+rVV10", "program": "our DFT code", "energy_above_hull_meV_per_atom": 17, "magnetic_order": "none"}, "notes_on_the_results": {"notes": ["The basins leave out 5% of the cell, where the density is under 0.001 electrons per bohr³."]}, "run_times": {"this_property": ["Our DFT code, r²SCAN+rVV10 single point with Bader charges (14 atoms, 256 k-points): 17 s on 4 vCPUs (Intel Xeon)."]}}